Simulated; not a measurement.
{"property": "XPS core-level shifts at a defect", "host": "zinc-blende CdTe", "formula": "CdTe", "space_group": "F-43m", "defect": "In on a site of Cd next to a vacancy of Cd", "symbol": "In_Cd–v_Cd(-1)", "charge": -1, "series": ["Core-level shifts of In in zinc-blende CdTe", "Core-level shifts of the host's atoms around a guest on a site of Cd next to a vacancy of Cd in zinc-blende CdTe"], "method": "Every value is calculated by DFT, and not measured, in the plane-wave PAW program VASP 6.6.1. The cell has 216 sites, on a lattice from r²SCAN in our DFT code, with one mean-value k-point, a cutoff of 320 eV and the PAW files Cd, In_d and Te_GW. The start is the lowest state of this charge in an earlier search of many sites, shapes and spins, in r²SCAN and HSE06. Its relaxation is in the meta-GGA r²SCAN, as a closed shell. That state's bonds, charges and core levels are used to choose at most three atoms, within 5.5 Å of the defect. On that structure, r²SCAN, the screened hybrid HSE06 and the GGA PBEsol give each one's binding energy as the difference of two total energies (ΔSCF), without and with a whole core hole. Its electron leaves the cell, the valence electrons relax, and the atoms and the other core electrons are held. The hole has no spin, and there is no spin–orbit coupling. Such an energy holds a constant of the PAW file, so only its shift is given, from a reference in the same supercell. Our own code aligns each cell with the perfect one by its far atoms' core levels, and takes out the potential of a charged defect's images, as Kumagai and Oba's point charges (Phys. Rev. B 89, 195205) in the crystal's calculated static permittivity. Bader charges are from critic2, with the smooth valence density summed in the whole density's basins, so they can differ from all-electron ones. The warm-ups start from neutral atoms' density, which in a charged cell draws a harmless warning from VASP's mixer (BRMIX).", "definitions": "A positive shift is to a higher binding energy. It's that between two peaks of one sample, with one Fermi level, in the limit of few defects. A defect that moves the Fermi level also moves all the peaks together, which isn't counted. A charged defect's own potential is counted, with no screening by free carriers or by a nearby defect of the other sign. The initial-state part is from the Kohn–Sham core level in the ground state, and the screening part is the rest, which is negative where the electrons screen the hole better than at the reference. The final state is the one that an SCF with a closed shell reached, and there are no satellites, widths or intensities. Few atoms lie beside a dilute defect, so a shift doesn't show that its peak could be seen. A small v is a vacancy.", "lab_check": "This method missed its lab check, whose mark was a mean miss of 25%. On 36 shifts of a host's atom with one or two known bonds changed, r²SCAN's mean miss was 0.63 eV, or 56% of the measured shifts' mean size (59% in HSE06 and 52% in PBEsol). Of the 34 that were measured at 0.3 eV or more, it gave 33 the right sign and 1 almost no shift, but it gave the smaller shift of Si–H in silicon the wrong sign. All are lines of O, C, Si, Ge or As, so no metal's line was checked, and none was measured at a lone defect in a bulk crystal. They are of the same bond at a surface, at an interface or in a film, where its strain, screening and charge differ. Our shift was too large in 13 of the 14 where our defect was charged (mostly O–H), and too small in 15 of the 22 where it was neutral. On 6 shifts between two forms of a guest, mostly in heavily doped or implanted samples, r²SCAN's mean miss was 2.55 eV (89%), with every sign right. Most of that miss is from two shifts in SiO₂ between forms of opposite charge, which it made about 2.5 times too large.", "known_error": "In our tests in r²SCAN, a cell about twice as large moved 35 shifts at 16 charged defects by a mean 0.02 eV (1.5% of their mean size) and at most 0.08, and 12 shifts at 6 neutral ones by a mean 0.04 eV (6%) and at most 0.15, at a deep defect in silicon. A cutoff of 600 eV with harder PAW files for the light elements moved 20 shifts by a mean 0.01 eV (0.7%). Like atoms' core levels in the perfect cells differ by up to 0.04 eV, and mostly by under 0.01, so a shift of under 0.1 eV means little. Searching 61 defects again, with three times the random moves, found a lower state at 7 of their 183 stable charges (4%).", "lines": [{"line": "In 3d", "atom": "In1", "which": "the defect's own In", "neighbours_in_r²SCAN": "4 Te at 2.77 to 2.85 Å", "Bader_charge_in_r²SCAN_e": 0.81, "against": "the line of In_Cd(+1) in the same crystal", "shift_eV": {"r²SCAN": -0.6, "HSE06": -0.61, "PBEsol": -0.55}, "agreement_between_methods": "The three methods agree on the sign. They span 0.06 eV, or 10% of their mean size.", "parts_in_r²SCAN_eV": {"initial_state": -0.6, "screening": 0.0}, "alignment_and_images_included_in_r²SCAN_eV": -0.39, "reference_sites_in_r²SCAN": [{"neighbours": "4 Te at 2.83 Å", "Bader_charge_e": 0.83}]}, {"line": "Te 3d", "atom": "Te5", "which": "the Te whose bonds the defect changes most, or one of several such, which is on or near a site of its own, 2.6 Å from the nearest part of the defect", "neighbours_in_r²SCAN": "1 In at 2.77 Å and 2 Cd at 2.83 Å", "Bader_charge_in_r²SCAN_e": -0.5, "against": "the line of Te in the perfect crystal", "shift_eV": {"r²SCAN": -0.31, "HSE06": -0.32, "PBEsol": -0.29}, "agreement_between_methods": "The three methods agree on the sign. They span 0.03 eV, or 10% of their mean size.", "parts_in_r²SCAN_eV": {"initial_state": -0.29, "screening": -0.02}, "alignment_and_images_included_in_r²SCAN_eV": -0.18, "reference_sites_in_r²SCAN": [{"neighbours": "4 Cd at 2.84 Å", "Bader_charge_e": -0.6}]}, {"line": "Te 3d", "atom": "Te4", "which": "of the Te at and around the defect, the one with the largest initial-state shift, which is on or near a site of its own, 2.6 Å from the nearest part of the defect", "neighbours_in_r²SCAN": "3 Cd at 2.78 to 2.79 Å", "Bader_charge_in_r²SCAN_e": -0.53, "against": "the line of Te in the perfect crystal", "shift_eV": {"r²SCAN": -0.76, "HSE06": -0.8, "PBEsol": -0.68}, "agreement_between_methods": "The three methods agree on the sign. They span 0.12 eV, or 16% of their mean size.", "parts_in_r²SCAN_eV": {"initial_state": -0.77, "screening": 0.01}, "alignment_and_images_included_in_r²SCAN_eV": -0.18, "reference_sites_in_r²SCAN": [{"neighbours": "4 Cd at 2.84 Å", "Bader_charge_e": -0.6}]}], "structure_in_r²SCAN": {"shape": "One In lies on a 4-fold site of Cd, with 4 Te at 2.77 to 2.85 Å. A 4-fold site of Cd is empty, 4.56 Å from the In.", "largest_force_eV_per_Å": 0.02, "triplet_above_the_closed_shell_at_this_structure_and_k_point_eV": 1.59, "nearest_and_most_shifted_atoms": {"columns": "atom, x, y and z (Å from the defect's middle), Bader charge (e), and initial-state shift (eV; Cd 3d, In 3d and Te 3d) from its own site in the perfect crystal, or for one of the defect's own atoms from its reference", "rows": ["In1 -1.612 -0.037 1.612 +0.81 -0.60", "Te2 0.154 1.497 -3.090 -0.52 -0.73", "Te3 3.095 1.503 -0.148 -0.52 -0.73", "Te4 3.082 -1.446 -3.084 -0.53 -0.77", "Te5 0.080 -1.436 -0.081 -0.50 -0.29", "Te6 -3.299 -1.593 3.300 -0.60 +0.16", "Te7 -3.261 1.668 0.031 -0.61 +0.05", "Te8 -0.031 1.668 3.262 -0.61 +0.05", "Cd9 1.544 -3.164 1.611 +0.59 -0.26", "Cd10 -1.612 -3.165 -1.545 +0.59 -0.26", "Cd11 -1.516 3.244 -1.745 +0.58 -0.32", "Cd12 1.745 3.247 1.519 +0.58 -0.32", "Cd13 4.790 -0.058 -4.791 +0.59 -0.43", "Cd14 1.524 3.219 -4.799 +0.58 -0.42", "Cd15 4.801 3.222 -1.524 +0.58 -0.42", "Cd16 -1.558 0.150 -4.817 +0.58 -0.40", "Cd17 4.809 -3.144 -1.725 +0.58 -0.42", "Cd18 1.723 -3.145 -4.811 +0.58 -0.42"]}, "references": {"In_Cd(+1)": "One In lies on a 4-fold site of Cd, with 4 Te at 2.83 Å."}, "primitive_cell_Å": ["3.2787 -3.2787 0.0000", "-3.2787 0.0000 -3.2787", "3.2787 3.2787 0.0000"], "supercell_matrix": [[-3, -6, -3], [-3, 0, 3], [-3, 0, -3]], "nearest_image_Å": 19.7}, "run_times": ["r²SCAN relaxation in VASP, with core levels and a triplet's single point, 2 runs (215 to 216 atoms): 1,960 to 4,949 s each on 16 vCPUs (AMD EPYC, Intel Xeon).", "r²SCAN relaxation of the perfect cell in VASP, with core levels (216 atoms): 1,719 s on 16 vCPUs (AMD EPYC).", "r²SCAN single point in VASP, and its Bader charges in critic2, 3 runs (215 to 216 atoms): 2,053 to 2,435 s each on 16 vCPUs (AMD EPYC, Intel Xeon).", "r²SCAN single points without a core hole and with each, in VASP, from a semilocal warm-up, 3 runs (215 to 216 atoms): 2,704 to 7,433 s each on 16 vCPUs (Intel Xeon).", "HSE06 single point without a core hole, in VASP, from a semilocal warm-up, 3 runs (215 to 216 atoms): 5,432 to 5,651 s each on 16 vCPUs (AMD EPYC, Intel Xeon).", "HSE06 single point with a core hole, in VASP, from a semilocal warm-up, 5 runs (215 to 216 atoms): 4,794 to 7,878 s each on 16 vCPUs (AMD EPYC, Intel Xeon).", "PBEsol single points without a core hole and with each, in VASP, from a semilocal warm-up, 3 runs (215 to 216 atoms): 1,020 to 4,366 s each on 16 vCPUs (AMD EPYC, Intel Xeon).", "PBEsol single point without a core hole, in VASP, from a semilocal warm-up (216 atoms): 646 s on 16 vCPUs (Intel Xeon)."]}